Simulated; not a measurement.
{"material": "amorphous Zr₄₇Ti₃₁Hf₁₁Y₁₁ oxide", "nominal_atomic_percent": {"Hf": 3.74, "O": 66.04, "Ti": 10.53, "Y": 3.74, "Zr": 15.96}, "how_its_cells_were_made": "The learned potential PET-MAD-S 1.6 cooled 6 melts of about 100 atoms (starting temperature 3500 to 4200 K) at 77 to 240 K/ps, with its pressure corrected to DFT's, to 45% of their starting temperature, and then to 300 K in a few ps. VASP, in r²SCAN+rVV10 without spin, then relaxed each glass's atoms and volume at 0 K. Springs kept the hot anions from pairing. So fast a quench leaves more disorder than a real glass has, and the composition may really crystallise or unmix.", "cell": "Number 4 of 6. One cell's values scatter about the glass's.", "atoms_in_the_cell": {"Hf": 4, "O": 66, "Ti": 10, "Y": 4, "Zr": 16}, "structure": {"method": "A learned potential's quench, last relaxed in r²SCAN+rVV10 by our DFT code.", "cubic_cell_side_angstrom": 10.741, "positions_angstrom": {"Hf": [[4.83, 9.67, 6.79], [9.69, 6.54, 4.73], [5.19, 6.5, 2.28], [9.79, 3.4, 3.8]], "O": [[0.86, 6.57, 5.25], [0.74, 7.31, 1.42], [1.51, 5.89, 8.73], [1.32, 2.45, 9.59], [5.94, 8.69, 8.43], [7.1, 3.16, 10.4], [8.65, 8.48, 0.56], [2.91, 2.57, 1.52], [0.52, 8.11, 8.1], [5.95, 4.96, 9.1], [4.92, 9.25, 4.71], [8.05, 1.71, 8.18], [9.19, 1.48, 4.33], [2.6, 2.48, 6.98], [2.5, 0.3, 0.22], [10.27, 1.61, 6.85], [6.5, 5.08, 3.13], [8.3, 2.91, 2.5], [7.88, 5.5, 0.8], [7.9, 10.1, 4.2], [2.23, 4.86, 0.45], [0.3, 4.05, 7.6], [1.66, 8.73, 3.74], [10.34, 6.07, 10.4], [6.13, 6.43, 6.93], [5.16, 0.9, 7.75], [2.54, 7.86, 10.36], [6.43, 1.55, 5.06], [4.86, 9.96, 0.22], [8.42, 10.71, 1.84], [7.57, 7.3, 5.12], [8.17, 6.65, 8.98], [6.83, 9.53, 6.33], [9.35, 6.79, 6.78], [3.4, 9.36, 8.3], [3.22, 10.56, 2.78], [1.29, 0.44, 4.51], [8.83, 9.45, 8.36], [0.22, 10.45, 1.39], [0.49, 2.77, 2.37], [9.73, 1.78, 10.72], [8.56, 4.67, 5.06], [4.77, 6.36, 4.37], [1.45, 0.03, 7.17], [6.64, 7.91, 2.74], [9.56, 7.94, 3.29], [5.41, 4.03, 6.31], [4.52, 2.01, 10.28], [9.0, 4.2, 8.9], [4.88, 4.76, 1.03], [9.89, 5.36, 3.0], [2.98, 5.47, 6.64], [5.78, 2.17, 2.1], [0.87, 3.12, 4.83], [3.56, 4.09, 8.92], [2.41, 4.99, 3.38], [7.26, 0.02, 10.34], [5.71, 7.49, 0.49], [3.64, 0.32, 5.84], [9.91, 9.74, 5.92], [5.88, 10.49, 2.5], [4.04, 6.78, 8.52], [3.07, 8.32, 5.9], [0.01, 0.12, 9.23], [3.43, 7.39, 2.39], [3.61, 2.55, 4.23]], "Ti": [[2.14, 4.23, 7.71], [2.16, 3.28, 3.35], [7.62, 5.08, 9.75], [1.44, 6.37, 10.69], [4.88, 5.32, 7.73], [1.18, 1.51, 6.02], [6.65, 8.83, 4.39], [10.6, 9.75, 7.63], [3.66, 3.76, 0.1], [2.8, 10.0, 4.45]], "Y": [[2.83, 0.83, 8.8], [2.08, 9.08, 1.47], [8.26, 0.6, 6.22], [10.13, 10.08, 3.61]], "Zr": [[6.73, 9.29, 1.14], [2.67, 6.81, 4.29], [4.56, 8.28, 9.8], [10.06, 2.41, 8.75], [10.17, 5.85, 8.34], [2.37, 7.51, 7.6], [6.81, 3.81, 1.57], [9.49, 6.81, 1.5], [7.69, 7.95, 7.42], [4.32, 0.86, 1.41], [6.46, 1.53, 9.36], [0.92, 1.62, 0.72], [6.54, 5.41, 5.14], [9.31, 10.38, 10.62], [7.35, 1.12, 3.13], [4.68, 2.13, 5.81]]}}, "density": {"method": "The volume that VASP's r²SCAN+rVV10 gave after the learned potential's quench.", "known_error": "It was 4% from the measured density (root mean square) in 45 oxide glasses and dense films.", "g_per_cm3": 5.45}, "thermal_conductivity": {"method": "Calculated by the harmonic theory of Allen and Feldman, in r²SCAN+rVV10 without spin, by our plane-wave PAW DFT code. That relaxed the cell's atoms again at its volume, to 0.003 eV/Å, and found its force constants by perturbation theory, at 500 eV and Γ. They were interpolated to 4×4×4 wavevectors, with the long-ranged forces of the Born charges. A mode's diffusivity sums its couplings to the others by the heat flux, and we gave that sum's delta function a Gaussian's standard deviation of 1.1 meV, which is four spacings of the lower half of the modes. The modes have Bose–Einstein statistics, and the structure is frozen at every temperature. Anharmonicity, the long free paths of sound waves, any electrons' heat and a film's interfaces are left out.", "known_error": "It usually reads low, and it failed its check on films. For about 55 bulk oxide glasses at room temperature, it gave a median 0.8 of the measured value, and 0.65 to 1.1 for eight in ten. About a quarter of those were measured as diffusivities, which we multiplied by our own heat capacities. For 19 oxide and nitride films the median was 0.8 too, but that range was 0.5 to 1.6, and it predicted the changes between one laboratory's films no better than assuming none. In–Zn and In–Ga–Zn oxides read 0.45 to 0.75, and no oxide of Hf or Zr could be checked. Other temperatures are nearly unchecked, and the cold values can be much lower still, as Si₃N₄'s was at 100 K.", "cautions": ["Some of these results are doubtful; see the notes after them."], "at_300_k_w_per_m_k": 1.0, "along_x_y_and_z_at_300_k_w_per_m_k": [1.05, 0.957, 0.995], "by_temperature_w_per_m_k": {"100 K": 0.469, "150 K": 0.674, "200 K": 0.822, "250 K": 0.926, "300 K": 1.0, "400 K": 1.09, "500 K": 1.14, "600 K": 1.17}, "notes_on_the_results": {"cautions": ["In this cell, some interpolated modes away from Γ are imaginary, and are left out."]}}, "dielectric_response": {"method": "Perturbation theory in r²SCAN+rVV10 by our DFT code, on a shifted 2×2×2 mesh, with the ions' part from the harmonic modes at Γ. One soft mode can dominate that part in a cell.", "known_error": "These weren't themselves checked against measurements. In 356 oxide cells both constants were a median 2% above those of a method in VASP, whose static constant erred by about 25% against measured oxides. That one was 1.6 to 1.8 times too high for five of nine films with much La or Zr, and only 0.4 to 0.6 of the four highest measured constants, those of Nb₂O₅, SrTa₂O₆, LaLuO₃ and a bismuth borate.", "electronic_dielectric_constant": 4.73, "static_dielectric_constant": 24.0, "mean_born_charges_e": {"Hf": 5.06, "O": -2.58, "Ti": 4.95, "Y": 4.04, "Zr": 5.26}}, "notes_on_the_results": {"remarks": ["1 of the 6 melts showed Bragg peaks at first, and ended amorphous only when cooled again, faster."]}, "run_times": ["r²SCAN+rVV10 relaxation, perturbation theory with a field and Allen–Feldman sums in our DFT code (100 atoms): 598 s on 16 vCPUs (AMD EPYC)."]}